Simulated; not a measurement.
{"formula": "Sc2CuAl8", "space_group": "P4/mmm", "property": "Bader charges", "method": {"name": "r²SCAN, with Bader's analysis of the density", "program": "our DFT code", "known_error": "In our tests on over 100 crystals, our DFT code's and VASP's mean charges of an element differed by 0.01 e in the median, and by about 0.3 e at most, in perchlorates, where our DFT code's match a calculation with all the electrons."}, "notes": ["Sites are numbered by element in the order of the structure's list, and are given only where an element's atoms differ by 0.05 e or more.", "A Bader charge is not an oxidation state: in a salt it's usually smaller, and in an alloy it also counts how the atoms share the space.", "Our own script averages the atoms' charges, and gives any maximum of the density on a bond between two like atoms of a non-metal or metalloid to those atoms.", "Electrons between the atoms, as in an electride, count as an atom's unless the density has a maximum there."], "values": {"mean_charges_e": {"Sc": 1.27, "Cu": -2.91, "Al": 0.05}, "charges_of_unlike_sites_e": {"Al1": -0.46, "Al2": -0.27, "Al3": 0.46}, "mean_basin_volumes_Å3": {"Sc": 11.5, "Cu": 26.5, "Al": 16.8}}, "structure": {"cell": {"a": 4.136, "c": 10.759}, "sites": [["Sc", "2g", 0, 0, 0.3138], ["Cu", "1a", 0, 0, 0], ["Al", "2e", 0, 0.5, 0.5], ["Al", "2h", 0.5, 0.5, 0.309], ["Al", "4i", 0, 0.5, 0.1281]], "relaxed_in": "r²SCAN", "starting_structure": "a calculated one from the Alexandria database"}, "ground_state": {"method": "r²SCAN", "program": "our DFT code", "energy_above_hull_meV_per_atom": 34, "magnetic_order": "none"}, "run_times": {"this_property": ["Our DFT code, r²SCAN single point with Bader charges (11 atoms, 486 k-points): 32 s on 4 vCPUs (AMD EPYC)."]}}